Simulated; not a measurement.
{"material": "P2₁3 CoSi(100) on P2₁3 RhSi(100)", "family": "joints between two conductors", "design": {"substrate": "RhSi", "film": "CoSi", "fit": 1}, "method": "One abrupt interface between two stoichiometric slabs in vacuum, at 0 K, with the film strained to the substrate. Indices are on the axes of each space group's standard setting. Each crystal was relaxed beforehand in r²SCAN+rVV10 in VASP. The learned potential PET-MAD ranked its faces and endings, and with D3 chose the arrangement, and but for magnetic metals and some other magnets set the film's thinning and inner displacements and each slab's far face, which DFT holds as they are. r²SCAN+rVV10 in our DFT code (PAW, 480 eV, dipole correction) relaxed up to 6 Å on each side of the interface, and the same atoms of each slab alone, for up to three pairs of endings. The values are those of the pair with the highest work of separation less the cost of its two cuts, which is the potential's less what the bare slabs gain in DFT.", "check_against_measurements": {"summary": "The works were compared with published values for 30 pairs. The 6 pairs of solid elements, whose values rest on estimated surface energies, were 0.27 J/m² off (root mean square), but the 24 of a metal on a carbide, nitride or boride, mostly measured as liquid drops and then raised by 28% (the median by which the solid metals' calculated surface energies exceed their liquids' measured surface tensions), were 1.3 J/m² too high on average, and their differences hardly beat predicting none (1.15 against 1.26 J/m²). The work functions of 41 faces, nearly all of elements, were 0.31 eV off, and 0.11 eV too low on average. Works between other compounds, and the distance, are unchecked. About a fifth of the library was added after this comparison: most of its magnets, ordered alloys and semimetals, every crystal of over 24 atoms, and those with Pr, Nd or a noble gas.", "properties": {"work of separation": {"bar": "missed, with an error in a change of 1.18 J/m², against a bar of 0.45 and 1.44 for predicting no change", "least_change_taken_as_resolved": "1.45 J/m²"}, "contact potential": {"bar": "missed, with an error in a change of 0.41 eV, against a bar of 0.30 and 0.82 for predicting no change", "least_change_taken_as_resolved": "0.45 eV"}}}, "warnings": ["Nothing tests how far the two crystals would react in time, or whether this interface could be grown. Other faces, endings or oxygen contents can give very different values."], "substrate": {"formula": "RhSi", "space_group": "P2_13", "lattice_lengths_A": [4.678, 4.678, 4.678], "face": "(100)", "cells_in_the_ending": 1, "outer_planes_before_relaxing": "RhSi, RhSi at 0.9 Å, RhSi at 2.3 Å", "on_the_relaxed_bare_face": "each element's outermost atom lies at a depth of 0.0 Å for Rh and 0.0 Å for Si", "bare_work_function_eV": 4.6}, "film": {"formula": "CoSi", "space_group": "P2_13", "lattice_lengths_A": [4.376, 4.376, 4.376], "face": "(100)", "cells_in_the_ending": 1, "outer_planes_before_relaxing": "CoSi, CoSi at 0.9 Å, CoSi at 2.2 Å", "on_the_relaxed_bare_face": "each element's outermost atom lies at a depth of 0.0 Å for Si and 0.1 Å for Co", "note": "The lattice lengths are the unstrained crystal's, and the bare levels the strained film's.", "bare_work_function_eV": 4.65}, "fit": "5 cells of CoSi(100) on 4 of RhSi(100), with [012] along [010], in 87.5 Å² and 200 atoms; the film is strained by −4.4% and −4.4% in the plane and +4.3% along its normal", "values": {"work_of_separation_J_per_m2": 2.9, "shortest_distance_across_A": 2.19, "contact_potential_eV": 0.05}, "standard_errors": {}, "definitions": {"work_of_separation_J_per_m2": "The energy to part the interface into two relaxed slabs, with the film still strained.", "shortest_distance_across_A": "The shortest distance between an atom of the substrate and one of the film.", "contact_potential_eV": "The film's work function less the substrate's, on the bare faces that join."}, "search": ["the learned potential PET-MAD, with D3's dispersion, relaxed 64 placings, and has a work of separation of 3.21 J/m² for this one", "RhSi ends, before relaxing and in one cell of its face, in RhSi, RhSi at 0.9 Å, RhSi at 2.3 Å", "CoSi ends, before relaxing and in one cell of its face, in CoSi, CoSi at 0.9 Å, CoSi at 2.2 Å", "CoSi is chiral, and the search may have laid it in either hand"], "other_endings": [], "bonding": "shortest distance across 2.19 Å (Co–Si, the film's atom first); contacts within 1.17 times their covalent radii and 0.7 Å of both atoms' shortest: Co–Si 8.0 per nm² at 2.19–2.72 Å, Si–Rh 9.1 per nm² at 2.30–2.94 Å, Si–Si 3.4 per nm² at 2.41–2.57 Å, Co–Rh 10.3 per nm² at 2.42–3.04 Å", "structure": {"cell_A": [[9.355, 0.0, 0.0], [0.0, 9.355, 0.0], [0.0, 0.0, 38.4]], "symbols": "Rh Si Si Rh Rh Si Si Rh Rh Si Si Rh Rh Si Si Rh Rh Si Si Rh Rh Si Si Rh Rh Si Si Rh Rh Si Si Rh Rh Si Si Rh Rh Si Si Rh Rh Si Si Rh Rh Si Si Rh Rh Si Si Rh Rh Si Si Rh Rh Si Si Rh Rh Si Si Rh Rh Si Si Rh Rh Si Si Rh Rh Si Si Rh Rh Si Si Rh Co Si Si Co Co Si Si Co Co Si Si Co Co Si Si Co Co Si Si Co Co Si Si Co Co Si Si Co Co Si Si Co Co Si Si Co Co Si Si Co Co Si Si Co Co Si Si Co Co Si Si Co Co Si Si Co Co Si Si Co Co Si Si Co Co Si Si Co Co Si Si Co Co Si Si Co Co Si Si Co Co Si Si Co Co Si Si Co Co Si Si Co Co Si Si Co Co Si Si Co Co Si Si Co Co Si Si Co Co Si Si Co Co Si Si Co Co Si Si Co", "substrate_atoms": 80, "positions_from_the_learned_potential_A": [[1.88, 2.72, 7.22], [4.17, 1.92, 7.2], [1.93, 0.41, 7.86], [4.24, 4.27, 8.0], [0.42, 1.89, 9.47], [2.77, 2.77, 9.41], [0.43, 4.25, 10.27], [2.77, 0.45, 10.31], [1.89, 2.8, 11.74], [4.24, 1.91, 11.75], [1.9, 0.43, 12.59], [4.22, 4.23, 12.63], [0.45, 1.9, 14.04], [2.75, 2.77, 14.09], [0.43, 4.24, 14.94], [2.79, 0.43, 14.92], [1.81, 2.74, 16.43], [4.2, 1.88, 16.4], [2.04, 0.35, 17.22], [4.08, 4.14, 17.31], [1.88, 7.4, 7.22], [4.17, 6.6, 7.2], [1.93, 5.09, 7.86], [4.24, 8.95, 8.0], [0.42, 6.57, 9.47], [2.77, 7.45, 9.41], [0.43, 8.93, 10.27], [2.77, 5.13, 10.31], [1.89, 7.47, 11.74], [4.24, 6.59, 11.75], [1.9, 5.11, 12.59], [4.23, 8.88, 12.62], [0.46, 6.55, 14.03], [2.75, 7.44, 14.08], [0.45, 8.9, 14.9], [2.78, 5.13, 14.96], [1.86, 7.44, 16.4], [4.34, 6.47, 16.57], [1.78, 5.16, 17.11], [4.39, 8.84, 17.09], [6.56, 2.72, 7.22], [8.84, 1.92, 7.2], [6.61, 0.41, 7.86], [8.92, 4.27, 8.0], [5.1, 1.89, 9.47], [7.45, 2.77, 9.41], [5.11, 4.25, 10.27], [7.45, 0.45, 10.31], [6.57, 2.8, 11.74], [8.92, 1.91, 11.75], [6.58, 0.44, 12.58], [8.9, 4.22, 12.62], [5.11, 1.88, 14.03], [7.43, 2.8, 14.06], [5.08, 4.25, 14.94], [7.46, 0.47, 14.91], [6.47, 2.86, 16.35], [8.85, 1.99, 16.34], [6.47, 0.6, 17.08], [8.82, 4.18, 17.33], [6.56, 7.4, 7.22], [8.84, 6.6, 7.2], [6.61, 5.09, 7.86], [8.92, 8.95, 8.0], [5.1, 6.57, 9.47], [7.45, 7.45, 9.41], [5.11, 8.93, 10.27], [7.45, 5.13, 10.31], [6.57, 7.47, 11.74], [8.92, 6.59, 11.75], [6.59, 5.12, 12.62], [8.91, 8.9, 12.62], [5.14, 6.54, 14.07], [7.48, 7.42, 14.11], [5.18, 8.88, 14.84], [7.52, 5.14, 14.97], [6.64, 7.41, 16.4], [8.92, 6.73, 16.91], [6.64, 5.1, 17.25], [8.94, 9.16, 17.18], [1.17, 0.17, 31.12], [8.86, 1.68, 31.2], [8.68, 8.55, 30.45], [1.37, 2.59, 30.22], [9.2, 0.87, 28.92], [9.0, 3.16, 28.95], [1.73, 1.85, 28.08], [7.19, 2.2, 28.0], [1.19, 0.16, 26.71], [8.87, 1.61, 26.66], [8.66, 8.53, 25.83], [1.33, 2.57, 25.77], [9.2, 0.86, 24.44], [9.01, 3.15, 24.39], [1.72, 1.86, 23.56], [7.18, 2.19, 23.5], [1.17, 0.16, 22.23], [8.84, 1.62, 22.12], [8.65, 8.52, 21.34], [1.31, 2.58, 21.26], [9.21, 0.85, 19.97], [9.03, 3.1, 19.72], [1.74, 1.87, 19.02], [7.19, 2.06, 18.86], [6.78, 7.66, 31.12], [5.12, 9.17, 31.2], [4.94, 6.68, 30.45], [6.98, 0.72, 30.22], [5.46, 8.35, 28.92], [5.26, 1.29, 28.95], [7.34, 9.33, 28.08], [3.44, 0.32, 28.0], [6.8, 7.64, 26.71], [5.12, 9.1, 26.66], [4.92, 6.66, 25.83], [6.94, 0.7, 25.77], [5.46, 8.34, 24.44], [5.27, 1.28, 24.39], [7.33, 9.33, 23.55], [3.44, 0.33, 23.51], [6.78, 7.63, 22.2], [5.11, 9.1, 22.12], [4.9, 6.66, 21.25], [6.92, 0.7, 21.24], [5.42, 8.35, 19.91], [5.27, 1.27, 19.79], [7.39, 9.18, 19.14], [3.33, 0.35, 19.18], [8.65, 3.92, 31.12], [6.99, 5.42, 31.2], [6.81, 2.94, 30.45], [8.85, 6.33, 30.22], [7.33, 4.61, 28.92], [7.13, 6.9, 28.95], [9.21, 5.59, 28.08], [5.32, 5.94, 28.0], [8.67, 3.9, 26.71], [6.99, 5.35, 26.66], [6.79, 2.92, 25.83], [8.81, 6.32, 25.77], [7.33, 4.6, 24.44], [7.14, 6.89, 24.39], [9.2, 5.59, 23.55], [5.32, 5.93, 23.49], [8.65, 3.9, 22.19], [6.97, 5.34, 22.09], [6.8, 2.91, 21.26], [8.81, 6.29, 21.27], [7.34, 4.57, 19.85], [7.11, 6.87, 19.82], [9.28, 5.57, 19.15], [5.32, 6.01, 18.78], [4.91, 2.05, 31.12], [3.25, 3.55, 31.2], [3.07, 1.07, 30.45], [5.11, 4.46, 30.22], [3.58, 2.74, 28.92], [3.38, 5.03, 28.95], [5.47, 3.72, 28.08], [1.57, 4.07, 28.0], [4.93, 2.03, 26.71], [3.25, 3.48, 26.66], [3.05, 1.05, 25.83], [5.07, 4.45, 25.77], [3.58, 2.73, 24.44], [3.4, 5.02, 24.39], [5.47, 3.72, 23.55], [1.57, 4.06, 23.5], [4.94, 2.04, 22.2], [3.25, 3.5, 22.12], [3.03, 1.07, 21.32], [5.08, 4.46, 21.21], [3.62, 2.78, 19.99], [3.48, 5.06, 19.7], [5.52, 3.57, 19.01], [1.62, 4.07, 19.0], [3.04, 5.79, 31.12], [1.38, 7.29, 31.2], [1.2, 4.81, 30.45], [3.24, 8.2, 30.22], [1.71, 6.48, 28.92], [1.51, 8.77, 28.95], [3.6, 7.46, 28.08], [9.06, 7.81, 28.0], [3.06, 5.77, 26.71], [1.38, 7.23, 26.66], [1.18, 4.79, 25.83], [3.2, 8.19, 25.77], [1.71, 6.47, 24.44], [1.53, 8.76, 24.39], [3.6, 7.46, 23.56], [9.05, 7.8, 23.52], [3.07, 5.77, 22.21], [1.38, 7.22, 22.16], [1.19, 4.76, 21.29], [3.2, 8.18, 21.31], [1.78, 6.47, 20.02], [1.52, 8.76, 19.91], [3.52, 7.47, 18.96], [9.08, 7.71, 19.16]], "relaxed_positions_A": [[1.88, 2.72, 7.22], [4.17, 1.92, 7.2], [1.93, 0.41, 7.86], [4.24, 4.27, 8.0], [0.42, 1.89, 9.47], [2.77, 2.77, 9.41], [0.43, 4.25, 10.27], [2.77, 0.45, 10.31], [1.89, 2.8, 11.74], [4.24, 1.91, 11.75], [1.89, 0.43, 12.6], [4.22, 4.23, 12.63], [0.45, 1.89, 14.05], [2.76, 2.76, 14.11], [0.41, 4.23, 14.97], [2.79, 0.43, 14.93], [1.8, 2.75, 16.46], [4.2, 1.86, 16.46], [1.99, 0.34, 17.24], [4.09, 4.16, 17.33], [1.88, 7.4, 7.22], [4.17, 6.6, 7.2], [1.93, 5.09, 7.86], [4.24, 8.95, 8.0], [0.42, 6.57, 9.47], [2.77, 7.45, 9.41], [0.43, 8.93, 10.27], [2.77, 5.13, 10.31], [1.89, 7.47, 11.74], [4.24, 6.59, 11.75], [1.9, 5.1, 12.59], [4.22, 8.89, 12.62], [0.46, 6.51, 14.01], [2.76, 7.42, 14.08], [0.42, 8.92, 14.92], [2.78, 5.11, 14.97], [1.82, 7.46, 16.33], [4.33, 6.48, 16.57], [1.8, 5.19, 17.14], [4.32, 8.81, 17.11], [6.56, 2.72, 7.22], [8.84, 1.92, 7.2], [6.61, 0.41, 7.86], [8.92, 4.27, 8.0], [5.1, 1.89, 9.47], [7.45, 2.77, 9.41], [5.11, 4.25, 10.27], [7.45, 0.45, 10.31], [6.57, 2.8, 11.74], [8.92, 1.91, 11.75], [6.58, 0.43, 12.59], [8.89, 4.22, 12.62], [5.12, 1.87, 14.05], [7.44, 2.79, 14.09], [5.08, 4.24, 14.96], [7.48, 0.46, 14.92], [6.47, 2.85, 16.37], [8.87, 1.94, 16.44], [6.45, 0.55, 17.09], [8.81, 4.17, 17.38], [6.56, 7.4, 7.22], [8.84, 6.6, 7.2], [6.61, 5.09, 7.86], [8.92, 8.95, 8.0], [5.1, 6.57, 9.47], [7.45, 7.45, 9.41], [5.11, 8.93, 10.27], [7.45, 5.13, 10.31], [6.57, 7.47, 11.74], [8.92, 6.59, 11.75], [6.59, 5.11, 12.62], [8.9, 8.9, 12.62], [5.13, 6.51, 14.06], [7.48, 7.4, 14.1], [5.15, 8.88, 14.86], [7.52, 5.12, 14.99], [6.62, 7.42, 16.35], [8.92, 6.69, 16.88], [6.63, 5.13, 17.29], [8.89, 9.09, 17.24], [1.15, 0.21, 31.24], [8.85, 1.72, 31.32], [8.67, 8.59, 30.57], [1.36, 2.62, 30.33], [9.18, 0.91, 29.04], [8.98, 3.19, 29.07], [1.71, 1.88, 28.2], [7.17, 2.23, 28.12], [1.17, 0.19, 26.82], [8.85, 1.65, 26.78], [8.65, 8.57, 25.95], [1.31, 2.61, 25.88], [9.18, 0.9, 24.56], [9.0, 3.19, 24.5], [1.71, 1.89, 23.66], [7.16, 2.23, 23.59], [1.16, 0.2, 22.31], [8.84, 1.65, 22.21], [8.64, 8.55, 21.42], [1.3, 2.61, 21.31], [9.2, 0.88, 20.04], [9.01, 3.12, 19.78], [1.74, 1.87, 19.08], [7.18, 2.07, 18.86], [6.77, 7.69, 31.24], [5.11, 9.2, 31.32], [4.93, 6.72, 30.57], [6.97, 0.75, 30.33], [5.44, 8.39, 29.04], [5.24, 1.32, 29.07], [7.33, 9.37, 28.2], [3.43, 0.36, 28.12], [6.78, 7.68, 26.82], [5.11, 9.13, 26.78], [4.91, 6.7, 25.95], [6.93, 0.74, 25.88], [5.44, 8.38, 24.56], [5.25, 1.31, 24.5], [7.32, 9.37, 23.66], [3.42, 0.36, 23.6], [6.77, 7.66, 22.28], [5.11, 9.14, 22.22], [4.89, 6.68, 21.36], [6.92, 0.75, 21.31], [5.42, 8.37, 20.03], [5.26, 1.29, 19.85], [7.37, 9.2, 19.21], [3.33, 0.37, 19.22], [8.64, 3.95, 31.24], [6.98, 5.46, 31.32], [6.8, 2.97, 30.57], [8.84, 6.37, 30.33], [7.31, 4.65, 29.04], [7.11, 6.94, 29.07], [9.2, 5.62, 28.2], [5.3, 5.97, 28.12], [8.66, 3.93, 26.82], [6.98, 5.39, 26.78], [6.78, 2.96, 25.95], [8.8, 6.35, 25.88], [7.31, 4.64, 24.56], [7.12, 6.93, 24.5], [9.19, 5.62, 23.66], [5.3, 5.96, 23.59], [8.64, 3.93, 22.27], [6.97, 5.37, 22.19], [6.79, 2.96, 21.34], [8.8, 6.32, 21.33], [7.33, 4.59, 19.87], [7.09, 6.89, 19.9], [9.29, 5.6, 19.18], [5.3, 6.04, 18.82], [4.9, 2.08, 31.24], [3.24, 3.59, 31.32], [3.06, 1.1, 30.57], [5.1, 4.49, 30.33], [3.57, 2.78, 29.04], [3.37, 5.06, 29.07], [5.45, 3.75, 28.2], [1.56, 4.1, 28.12], [4.91, 2.06, 26.82], [3.24, 3.52, 26.78], [3.03, 1.08, 25.95], [5.06, 4.48, 25.88], [3.57, 2.77, 24.56], [3.38, 5.06, 24.5], [5.46, 3.75, 23.66], [1.55, 4.1, 23.6], [4.93, 2.08, 22.27], [3.25, 3.53, 22.21], [3.02, 1.09, 21.38], [5.08, 4.48, 21.26], [3.61, 2.8, 20.05], [3.46, 5.08, 19.74], [5.51, 3.59, 19.06], [1.62, 4.08, 19.02], [3.02, 5.82, 31.24], [1.36, 7.33, 31.32], [1.18, 4.84, 30.57], [3.23, 8.24, 30.33], [1.7, 6.52, 29.04], [1.5, 8.81, 29.07], [3.58, 7.49, 28.2], [9.04, 7.84, 28.12], [3.04, 5.8, 26.82], [1.37, 7.26, 26.78], [1.16, 4.83, 25.95], [3.18, 8.22, 25.88], [1.7, 6.51, 24.56], [1.51, 8.8, 24.5], [3.59, 7.5, 23.67], [9.03, 7.84, 23.61], [3.06, 5.8, 22.3], [1.37, 7.25, 22.26], [1.18, 4.79, 21.37], [3.19, 8.21, 21.4], [1.77, 6.5, 20.12], [1.51, 8.78, 19.98], [3.52, 7.49, 19.07], [9.07, 7.74, 19.24]], "largest_force_eV_per_A": 0.053}, "run_times": ["structure search with the learned potential PET-MAD and D3 (200 atoms): 323 s on 16 vCPUs (Intel Xeon).", "r²SCAN+rVV10 relaxation of a slab in our DFT code, 3 runs (80 to 200 atoms): 88 to 465 s each on 16 vCPUs (Intel Xeon).", "r²SCAN+rVV10 single point of a slab in our DFT code, 3 runs (80 to 200 atoms): 63 to 635 s each on 16 vCPUs (Intel Xeon)."]}